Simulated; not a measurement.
{"formula": "YScTe2", "space_group": "Imm2", "property": "magnetic ground state among collinear orders", "method": {"name": "r²SCAN+rVV10", "program": "dft", "known_error": "On metals with no moment on V to Ni or in an f shell in our tests, it told rightly whether a magnet has a net moment or is an antiferromagnet in 4 of 7, gave moments to 7 of 18 that have no magnetic order, and made weak magnets' moments several times too large. Its competing phases and elements may have used any of our builds. Put on one zero, their energies agreed within 0.13 meV per atom in nine of ten, but about one magnetic run in fifty ended in another state."}, "notes": ["The moments are spins alone, and a site's is that within a sphere whose radius is about 0.4 of its atom's shortest bond.", "The values with spin–orbit coupling rest on a further run, with no atom moved and the spins started along c. All the others leave it out.", "The polarisation is averaged over about 0.1 eV.", "r²SCAN+rVV10 can give a metal moments that are too large, or that the real one lacks, and can choose the wrong order."], "caution": "Some of these results are doubtful; see the notes after them.", "structure": {"cell": {"a": 3.947, "b": 4.001, "c": 13.825}, "sites": [["Y", "2a", 0, 0, 0], ["Sc", "2b", 0, 0.5, 0.2531], ["Te", "2a", 0, 0, 0.591], ["Te", "2b", 0, 0.5, 0.8304]], "relaxed_in": "r²SCAN+rVV10", "starting_structure": "a calculated one from the Alexandria database"}, "values": {"magnetic_order": "ferromagnetic", "kind_of_order_is_decided_in_this_method": false, "net_moment_μB_per_formula_unit": 1.77, "magnetisation_T": 0.19, "site_moments_μB": {"Y": 0.31, "Sc": 0.55}, "spin_polarisation_at_fermi_level_percent": 1, "with_spin_orbit": {"sizes_of_spin_moments_μB": {"Y": 0.31, "Sc": 0.55}, "net_spin_moment_μB_per_formula_unit": 1.77}, "without_it_on_the_same_k_points": {"sizes_of_spin_moments_μB": {"Y": 0.31, "Sc": 0.55}, "net_spin_moment_μB_per_formula_unit": 1.77}, "list_of_orders": [{"order": "parallel spins", "energy_meV_per_magnetic_atom": 0}, {"order": "spins opposed in none of the Sc–Sc pairs at 3.95 Å, none at 5.62 Å and all at 7.46 Å (no moment on Y)", "energy_meV_per_magnetic_atom": 2.8}, {"order": "spins opposed in none of the Y–Y pairs at 4.00 Å, none at 5.62 Å and all at 7.46 Å (no moment on Sc)", "energy_meV_per_magnetic_atom": 10.3}]}, "ground_state": {"method": "r²SCAN+rVV10", "program": "dft", "energy_above_hull_meV_per_atom": 52}, "notes_on_the_results": {"notes": ["By their coarse meshes of k-points, the list's energies can be several meV off.", "Another structure of this formula, one from OQMD in space group P-3m1, lies 39 meV per atom below the crystal.", "The magnetic order is undecided, since the lowest states are too close to rank with confidence. One of them has opposed spins and no net moment, and the values are for another.", "This is the lowest state found from ten collinear starts. The list's distances and energies, per Y or Sc atom, are from rougher runs with fewer k-points, on the structure relaxed from parallel spins. With the two compared states relaxed and with the full k-points, the best other state lies 2.5 meV per Y or Sc atom higher. The list leaves out further states, from +24 up."]}}